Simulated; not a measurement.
{"formula": "Cs3B6H12Se4Br", "space_group": "P6_3mc", "property": "band gap", "method": {"name": "HSE06, without phonons or spin–orbit coupling, but for the values that name the coupling", "program": "dft"}, "notes": ["HSE06's band edges were sought on its k-mesh, at points where the ground state's bands lie at or near their edges, and where its own levels pointed to a narrower gap. So a place that symmetry doesn't fix is usually taken from those bands, and is only rough.", "Coordinates of k are in the reciprocal axes of the conventional cell."], "structure": {"cell": {"a": 10.721, "c": 8.887}, "sites": [["Cs", "6c", 0.1558, 0.8442, 0], ["B", "6c", 0.2308, 0.7692, 0.3657], ["B", "6c", 0.4363, 0.5637, 0.6689], ["H", "6c", 0.4338, 0.5662, 0.8046], ["H", "6c", 0.4963, 0.5037, 0.6174], ["H", "12d", 0.1076, 0.4044, 0.3236], ["Se", "2b", "1/3", "2/3", 0.2765], ["Se", "6c", 0.2258, 0.7742, 0.5969], ["Br", "2a", 0, 0, 0.254]], "relaxed_in": "r²SCAN", "starting_structure": "a calculated one from the Materials Project"}, "values": {"band_gap_eV": 5.62, "gap_type": "indirect", "valence_top_at": "Γ", "conduction_bottom_at": "near k = (0.19, 0.01, 0.35)", "least_direct_gap_eV": 5.66, "least_direct_gap_at": "near k = (0.19, 0.01, 0.29)", "band_gap_with_spin_orbit_eV": 5.52}, "ground_state": {"method": "r²SCAN", "program": "dft", "energy_above_hull_meV_per_atom": 0, "band_gap_eV": 5.02, "magnetic_order": "none"}, "notes_on_the_results": {"notes": ["At their nearest, the two edges' k-points lie 0.28 Å⁻¹ apart.", "The gap with spin–orbit coupling is HSE06's, less the 0.10 eV that the coupling takes from the gap in r²SCAN on this structure."], "on_the_method": {"known_error": "In our tests on crystals other than halides to which it gave 4 to 6 eV, HSE06 missed 14 measured band gaps by 0.4 eV on average, nearly always too narrow, and 28 edges of absorption by as much, either way."}}, "run_times": {"this_property": ["HSE06 single point with band energies (52 atoms, 12 k-points, bands at 6 k-points): 2.0 min on 32 vCPUs (AMD EPYC).", "r²SCAN+SOC single point with band energies (52 atoms, 3×3×3 k-mesh, with a search for the band edges over many further k-points): 2.6 min on 16 vCPUs (AMD EPYC).", "Together these used 1.8 vCPU-hours.", "Of these, the runs added for a study of the band edges with spin–orbit coupling (methods run: r²SCAN+SOC) used 42 vCPU-minutes.", "A calculation may also rest on runs that weren't added for it."]}}